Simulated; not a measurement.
{"formula": "Fr2Am3O6", "space_group": "C2/m", "property": "magnetic ground state among collinear orders", "method": {"name": "r²SCAN", "program": "dft", "known_error": "On compounds of Ce, Yb and the actinides in our tests, it told rightly whether a magnet has a net moment or is an antiferromagnet in 29 of 41, and gave moments to 30 of 43 that have no magnetic order."}, "notes": ["The moments are spins alone, and a site's is that within a sphere whose radius is about 0.4 of its atom's shortest bond.", "A label such as Am1 counts that element's sites, in the structure's order.", "The values with spin–orbit coupling rest on a further run, with no atom moved and the spins started along c. All the others leave it out.", "The polarisation is averaged over about 0.1 eV.", "Nearly all the compounds of Am and Fr from which the hull is built are copies of like elements' compounds, so a missing competing phase is likelier than usual.", "A partly filled 5f shell has several states in r²SCAN, and a calculation can end in one that is up to 0.1 eV per atom above the lowest, with another gap and another ranking of the magnetic orders. In our tests, r²SCAN's volumes for metals with moments on americium ran from 4 to 15% too large. In our tests against measurement, r²SCAN bound trivalent americium too weakly, by about 0.8 eV for each Am atom, and tetravalent by 0.4. So it can make americium divalent where it really isn't.", "The moments on americium are the spins alone, without the orbital moment. In trivalent americium, the usual kind, the orbital moment cancels the spin, so americium may really have no moment.", "Without a U, r²SCAN can turn an insulating oxide or halide with moments into a metal.", "r²SCAN can give a metal moments that are too large, or that the real one lacks, and can choose the wrong order."], "caution": "Some of these results are doubtful; see the notes after them.", "values": {"magnetic_order": "ferromagnetic", "kind_of_order_is_decided_in_this_method": false, "net_moment_μB_per_formula_unit": 17.0, "magnetisation_T": 0.83, "site_moments_μB": {"Am1": 5.2, "Am2": 5.22, "O1": -0.11, "O2": -0.11}, "spin_polarisation_at_fermi_level_percent": 100, "whole_band_gap_of_the_insulating_spin_eV": 4.1, "with_spin_orbit": {"sizes_of_spin_moments_μB": {"Am": 5.0}, "net_spin_moment_μB_per_formula_unit": 16.49}, "without_it_on_the_same_k_points": {"sizes_of_spin_moments_μB": {"Am": 5.21}, "net_spin_moment_μB_per_formula_unit": 17.0}, "list_of_orders": [{"order": "parallel spins", "energy_meV_per_magnetic_atom": 0}, {"order": "spins opposed in none of the Am2–Am2 pairs at 3.59 Å, none of the Am1–Am2 pairs at 3.60 Å, none of the Am2–Am2 pairs at 3.61 Å and all of the Am1–Am1 pairs at 7.35 Å", "energy_meV_per_magnetic_atom": 0.2}, {"order": "spins opposed in none of the Am2–Am2 pairs at 3.59 Å, half of the Am1–Am2 pairs at 3.60 Å, half of the Am2–Am2 pairs at 3.61 Å and all of the Am1–Am1 pairs at 7.35 Å", "energy_meV_per_magnetic_atom": 40}, {"order": "spins opposed in all of the Am2–Am2 pairs at 3.59 Å, half of the Am1–Am2 pairs at 3.60 Å, half of the Am2–Am2 pairs at 3.61 Å and none of the Am1–Am1 pairs at 7.35 Å", "energy_meV_per_magnetic_atom": 57}]}, "structure": {"cell": {"a": 6.246, "b": 10.822, "c": 7.354, "beta": 106.37}, "sites": [["Fr", "4g", 0, 0.1668, 0], ["Am", "2c", 0, 0, 0.5], ["Am", "4h", 0, 0.3344, 0.5], ["O", "4i", 0.2784, 0, 0.3508], ["O", "8j", 0.2138, 0.1691, 0.6495]], "relaxed_in": "r²SCAN", "starting_structure": "a guess, made by putting other elements into another crystal's structure, with its cell estimated from like compounds, by learned potentials and a fit to DFT's volumes"}, "ground_state": {"method": "r²SCAN", "program": "dft", "energy_above_hull_meV_per_atom": 0}, "notes_on_the_results": {"notes": ["By their coarse meshes of k-points, the list's energies can be several meV off.", "The magnetic order is undecided, since the lowest states are too close to rank with confidence. One of them has opposed spins and no net moment, and the values are for another.", "This is the lowest state found from 15 collinear starts. The list's distances and energies, per Am, are from rougher runs with fewer k-points, on the structure relaxed from parallel spins. With the two compared states relaxed and with the full k-points, the best other state lies 0.1 meV per Am higher. The list leaves out further states, from +58 up.", "It is a half-metal, with its gap in the minority spin. DFT can miss strong correlation in the 5f bands of americium, so the real states at the Fermi level may be quite different."]}}